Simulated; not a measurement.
{"formula": "SrAgAsO4", "space_group": "Cmcm", "property": "surface energy and band edges", "of": {"face": "(0 0 1)", "termination": "half a plane of Sr, with O at 0.43 Å beneath it as cut"}, "method": {"name": "r²SCAN on a slab", "program": "dft"}, "notes": ["The cut leaves half of one plane on each side, and a face that ends in a whole plane can have very different values.", "The cut breaks 10.2 Sr–O (2.48 to 2.50 Å) and 6.8 Ag–O (2.31 Å) bonds per nm², for the two new faces together.", "The slab is bare and stoichiometric. A learned potential (PET-OMat) chose its cut and starting positions, from which r²SCAN relaxed it.", "The remaining notes are on the crystal's structure and ground state.", "r²SCAN puts Cu's and Ag's filled d levels too high, so such a compound's gap is typically 0.8 to 1.5 eV too narrow, and can close."], "caution": "Some of these results are doubtful; see the notes after them.", "values": {"surface_energy_J_per_m2": null, "ionisation_energy_eV": null, "electron_affinity_eV": null}, "structure": {"cell": {"a": 6.1, "b": 9.677, "c": 7.206}, "sites": [["Ag", "4c", 0, 0.3146, 0.25], ["Sr", "4a", 0, 0, 0], ["As", "4c", 0, 0.647, 0.25], ["O", "8f", 0, 0.2521, 0.5593], ["O", "8g", 0.2231, 0.541, 0.25]], "relaxed_in": "r²SCAN", "starting_structure": "a calculated one, made by putting other elements into a structure from the Materials Project or the Crystallography Open Database and relaxing it with the learned potential PET-OMat", "slab": {"atoms": 56, "thickness_A": 14.4, "surface_cell": {"a": 5.72, "b": 10.35, "gamma": 94.4}}}, "ground_state": {"method": "r²SCAN", "program": "dft", "energy_above_hull_meV_per_atom": 37, "magnetic_order": "none"}, "notes_on_the_results": {"notes": ["More than 3.5 Å below the face, neighbouring atoms move 1.0 Å against each other as the slab relaxes, so it may no longer be a piece of this crystal. So its figures are unreliable, and none is given as a value."], "on_the_method": {"known_error": "None applies, since it gives no value."}}, "run_times": {"this_property": ["The learned potential PET-OMat, first guess at the structure, which DFT may not use (14 atoms): 11 s on 4 vCPUs (AMD EPYC).", "The learned potential PET-OMat, screening and relaxations of candidate slabs, 4 runs (at most 128 atoms): from 1.7 min (1 face) to 17 min (13 faces) on 16 vCPUs (AMD EPYC), summing to 23 min.", "r²SCAN relaxation in a fixed cell, 4 runs (cell with vacuum): from 26 s (70 atoms, 9 k-points, 4 steps) to 89 s (84 atoms, 6 k-points, 7 steps) on 16 vCPUs (Intel Xeon), summing to 3.3 min.", "r²SCAN relaxation in a fixed cell (42 atoms, 9 k-points, cell with vacuum, 6 steps): 41 s on 4 vCPUs (AMD EPYC 9R45).", "r²SCAN single point, 6 runs: from 9 s (14 atoms, 60 k-points) to 85 s (56 atoms, 8 k-points, cell with vacuum) on 4 vCPUs (Intel Xeon), summing to 3.0 min.", "r²SCAN single point, 4 runs (cell with vacuum): from 25 s (70 atoms, 12 k-points) to 53 s (84 atoms, 8 k-points) on 16 vCPUs (Intel Xeon), summing to 2.4 min.", "r²SCAN single point with band energies, 2 runs (cell with vacuum): 76 s (70 atoms, 12 k-points, bands at 16 k-points) and 2.4 min (84 atoms, 8 k-points, bands at 22 k-points) on 16 vCPUs (Intel Xeon).", "r²SCAN single point with band energies, 2 runs (14 atoms, bands at 1 k-point): 8 s (48 k-points) and 8 s (45 k-points) on 4 vCPUs (Intel Xeon).", "HSE06 single point with band energies (14 atoms, 48 k-points, bands at 3 k-points): 27 s on 16 vCPUs (AMD EPYC).", "HSE06 single point, 2 runs (cell with vacuum): 55 s (42 atoms, 4 k-points) and 90 s (56 atoms, 3 k-points) on 16 vCPUs (Intel Xeon).", "Together these used 9.6 vCPU-hours.", "These runs were for 3 cuts of its faces together."]}}